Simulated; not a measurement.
{"formula": "PtTe2", "space_group": "P-3m1", "property": "vacancy", "of": {"defect": "Te vacancy", "charge": 0}, "method": {"name": "r²SCAN+rVV10 supercell, relaxed in a fixed cell", "program": "dft", "known_error": "In 25 pure metals the vacancy's energy was 0.3 eV from the measured one on average and up to 1.1 eV off; no alloy or metallic compound was checked, and of magnetic compounds only two oxides, whose O vacancies were 0.3 and 0.9 eV too high."}, "notes": ["It is in a supercell of 54 atoms that repeats every 12.1 Å.", "In the compound the chemical potential of Te is at most its element's, and wherever it is lower, the vacancy costs less by as much.", "The values leave out spin–orbit coupling."], "values": {"formation_energy_with_its_atom_put_in_its_element_eV": 1.84, "the_same_with_no_atom_moved_eV": 2.1, "element_as": "trigonal Te (space group P3_121)", "change_of_net_moment_muB": 0.0}, "structure": {"cell": {"a": 4.041, "c": 5.301}, "sites": [["Pt", "1a", 0, 0, 0], ["Te", "2d", "1/3", "2/3", 0.2569]], "relaxed_in": "r²SCAN+rVV10", "starting_structure": "a measured one from the Crystallography Open Database"}, "ground_state": {"method": "r²SCAN+rVV10", "program": "dft", "energy_above_hull_meV_per_atom": 0, "magnetic_order": "none"}, "notes_on_the_results": {"notes": ["Relaxing moves the nearest atoms: 3 Pt by 0.05 Å outwards on average.", "A learned potential (PET-OMat) gave DFT its first guess, and found no other low minimum by pushing the atoms around this vacancy."]}, "run_times": {"this_property": ["The learned potential PET-OMat, relaxations of a supercell with a vacancy (53 atoms, 1 defect position): 26 s on 16 vCPUs (AMD EPYC).", "r²SCAN+rVV10 relaxation in a fixed cell, 2 runs (16 k-points, 4 steps): 32 s (53 atoms) and 58 s (54 atoms) on 16 vCPUs (AMD EPYC).", "r²SCAN+rVV10 single point, 4 runs (53 atoms): from 17 s (16 k-points) to 2.0 min (5×5×5 k-mesh) on 16 vCPUs (AMD EPYC), summing to 4.6 min.", "r²SCAN+rVV10 single point, 2 runs (3 atoms): 5 s (288 k-points) and 11 s (2,250 k-points) on 4 vCPUs (AMD EPYC).", "Together these used 1.8 vCPU-hours.", "Its runs, timed or not, include those on the perfect crystal, but not any shared ones behind its element's energy."]}}